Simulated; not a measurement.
{"formula": "Sc5Hf3N8", "space_group": "R-3m", "property": "vacancy", "of": {"defect": "Hf vacancy", "charge": 0}, "method": {"name": "r²SCAN supercell, relaxed in a fixed cell", "program": "dft", "known_error": "In 25 pure metals the vacancy's energy was 0.3 eV from the measured one on average and up to 1.1 eV off; no alloy or metallic compound was checked, and of magnetic compounds only two oxides, whose O vacancies were 0.3 and 0.9 eV too high."}, "notes": ["It is in a supercell of 96 atoms that repeats every 11.0 Å.", "In the compound the chemical potential of Hf is at most its element's, and wherever it is lower, the vacancy costs less by as much.", "The values leave out spin–orbit coupling."], "values": {"formation_energy_with_its_atom_put_in_its_element_eV": 3.79, "the_same_with_no_atom_moved_eV": 5.81, "element_as": "hcp Hf (space group P6_3/mmc)", "change_of_net_moment_muB": 0.0}, "structure": {"cell": {"a": 6.371, "c": 15.608}, "sites": [["Sc", "3a", 0, 0, 0], ["Sc", "3b", 0, 0, 0.5], ["Sc", "9d", 0.5, 0, 0.5], ["Hf", "9e", 0.5, 0, 0], ["N", "6c", 0, 0, 0.2516], ["N", "18h", 0.1652, 0.8348, 0.5848]], "relaxed_in": "r²SCAN", "starting_structure": "a calculated one from the Alexandria database"}, "ground_state": {"method": "r²SCAN", "program": "dft", "energy_above_hull_meV_per_atom": 0, "magnetic_order": "none"}, "notes_on_the_results": {"notes": ["Relaxing moves the nearest atoms: 6 N by 0.15 Å outwards on average.", "A learned potential (PET-OMat) gave DFT its first guess, and found no other low minimum by pushing the atoms around this vacancy."]}, "run_times": {"this_property": ["The learned potential PET-OMat, relaxations of a supercell with a vacancy (95 atoms, 1 defect position): 51 s on 16 vCPUs (AMD EPYC).", "r²SCAN relaxation in a fixed cell, 2 runs (3×3×3 k-mesh, 4 steps): 87 s (96 atoms) and 95 s (95 atoms) on 16 vCPUs (AMD EPYC).", "r²SCAN single point, 4 runs (95 atoms): from 72 s (3×3×3 k-mesh) to 4.2 min (180 k-points) on 16 vCPUs (AMD EPYC), summing to 9.8 min.", "r²SCAN single point (16 atoms, 1,080 k-points): 83 s on 16 vCPUs (AMD EPYC).", "r²SCAN single point (16 atoms, 162 k-points): 17 s on 4 vCPUs (AMD EPYC 9R45).", "Together these used 4.0 vCPU-hours.", "Its runs, timed or not, include those on the perfect crystal, but not any shared ones behind its element's energy."]}}